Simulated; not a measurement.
{"step": "Rh(EtCp)(cod)* → Rh(EtCp)* + cod*", "covered_by": "O*, 12 in the cell, or 7.6 a nm²", "abbreviations": {"EtCp": "ethylcyclopentadienyl, C7H9", "cod": "1,5-cyclooctadiene, C8H12"}, "face": "Rh(111)", "about": "Part of a network of reactions for the thermal atomic layer deposition of Rh on itself. The slab was cut from the crystal at rev-vdW-DF2's lattice (a = 3.811 Å), and is 6.6 Å thick, with its lowest 50% of atoms held. In rev-vdW-DF2's tests of this slab with Cl, CO and an adatom, a finer k-mesh than the energies' moved an energy of adsorption by up to 0.01 eV (0.6%), a wider cell (where the site was the same) by 0.04 eV (2.1%), and more held layers by 0.06 eV (3.0%), where the percentages are of those energies' mean size. The clean slab has no moment in rev-vdW-DF2, but r²SCAN+rVV10 has a magnetic state that is 3 meV an atom lower, which isn't used.", "method": "Plane-wave PAW DFT in our DFT code. rev-vdW-DF2 made the structures and vibrations, from starts that learned potentials proposed, and r²SCAN+rVV10, optB88-vdW and RPBE are single points on those structures. optB88-vdW is close kin to rev-vdW-DF2, so their agreement shows little. RPBE has no dispersion, so it binds large fragments too weakly, to the slab and to each other. A star marks what is adsorbed. Energies are electronic, with no zero-point energy unless they say so. PET-MAD ran with D3 dispersion. The slab is Rh100, with its lowest 50 atoms held, in a cell of 1.57 nm² by 27.5 Å, with a dipole correction. Its k-mesh is 2×2 shifted for structures and 3×3 for energies, which are extrapolated from a Gaussian smearing of 0.2 eV. Each energy had a search for lower electronic states. rev-vdW-DF2's also tested for a magnet, and the other methods have spin only where it found one. In a bond or a structure the slab's atoms are marked (s) and the layer's (l), and z is from the slab's highest atom under the layer alone. Atoms count as bonded within 1.22 times the sum of their covalent radii plus 0.1 Å, and hollows of different stacking aren't told apart. Wavenumbers are with the slab held still, so by the reduced mass the stretch of a bond to one of its atoms is too low, by up to about half where that atom is much the lighter. The layer is held still too, so the stretch of a heavy atom's bond to one of its light atoms can be several times too low. The layer's copies are spectators, and whatever the equation names is added to them. Every structure has that same count, which stay whole on the slab but are arranged anew, and its energy is taken against the layer alone, as its own search arranged it, which needn't be the lowest way. What is added can squeeze the spectators into the rest of a small cell, which can cost more than on a wide face at this coverage. Only a metal atom that is added, bare or in a complex, may bond to spectators, and not if one of its ligands is their like. Any other bond to one counts as another species, and so as another step. Whether such a layer would form, or last at a process's temperature, isn't tested here. Each reactant and product is at its lowest found, in a cell of its own with the whole layer. But Rh(EtCp)(cod)* was sought by landing the free molecule, so a lower form may lie behind a barrier. A path may pass through such a form, and the values still count from the given one.", "the_layer_alone_in_rev-vdW-DF2": {"copies_by_their_bonds": {"O to 3 Rh": 12}}, "search": "The learned potential PET-MAD began 32 scans, tried tops in 48 further arrangements of the spectators, and refined the lowest. DFT tried 2 of its lowest paths, and a lower one may exist. Moves between sites, of the spectators too, are taken to be faster than the step.", "known_errors": ["Against 15 barriers of small molecules on Ru, Rh, Ir and NiAl, derived from measurements (three are those of functionals that match molecular beams, one of them RPBE), the mean absolute error was 0.41 eV (46% of the mean size) in rev-vdW-DF2, 0.50 (55%) in r²SCAN+rVV10, 0.35 (39%) in optB88-vdW and 0.16 (18%) in RPBE. On average rev-vdW-DF2 put the 7 from the gas 0.56 eV (77%) too low, the 5 splittings on the surface 0.29 eV (31%) too low and the 3 recombinations 0.28 eV (22%) too high. In rev-vdW-DF2, 29 differences between them of over 0.2 eV (0.87 on average) were 58% off, and 86% had the right sign. So rev-vdW-DF2 missed our pass mark (0.2 eV and 25%, with differences under 50% off and 85% right in sign). RPBE met it. Trends between faces are barely tested. No measured case had a halogen, a precursor or a large ligand, or was on Mo or a silicide.", "In all 26 whole reactions that were checked against tabulated enthalpies (of metal halides, carbonyls and RuO₄), all four methods put the way from the gaseous precursor to the film too far uphill, by a mean 1.6 to 1.9 eV a molecule (47% to 57% of the mean size). Their spread doesn't show this error, and how it's shared among the steps is unknown.", "That check is of clean faces. Among spectators only two values were checked, water's binding among O on Ru and CO's barrier to burning among O on Rh (with 0.44 of a layer, against the measured 0.5), and the mean absolute error was 0.18 eV (20% of the mean size) in rev-vdW-DF2, 0.33 (37%) in r²SCAN+rVV10, 0.18 (21%) in optB88-vdW and 0.27 (30%) in RPBE. These are too few for a pass.", "A lower arrangement may exist. A fragment that is no step's reactant has seldom had such a start.", "Of 161 random states and tops on covered faces, a search twice as long from another seed found one lower by over 0.1 eV for 29 (18%), by 1.12 eV at most, and only a higher one for 25. It found one for 1 of the 2 that had none.", "In 14 random cases with no spin in the narrower cells, VASP's r²SCAN+rVV10 gave the saddles' heights over their two ends within 0.008 eV of this program's on average (1.0% of their mean size), and 0.04 eV at worst."], "outcome": "On the lowest proposed path DFT couldn't converge this step's saddle, so the barrier is only an estimate, which may be too high or too low. The top is no stationary point: DFT relaxed it with its reacting coordinates held where PET-MAD's path was highest, and with springs on any other bond within the adsorbate that was about to part. Its distances from the slab were held too, as a first relaxation slid away from that point or was otherwise unsound. ", "top_above_the_reactants_eV": {"clean": {"rev-vdW-DF2": 1.54, "r²SCAN+rVV10": 1.59, "optB88-vdW": 1.46, "RPBE": 1.86}}, "top_above_the_free_molecule_eV": {"clean": {"rev-vdW-DF2": -0.02, "r²SCAN+rVV10": -0.37, "optB88-vdW": -0.16, "RPBE": 2.23}}, "in_rev-vdW-DF2": {"apart": {"Rh(EtCp)(cod)*": "it lies clear of the slab"}, "at_the_top": {"bonds_to_the_slab_Å": "none, and the nearest contact is 2.55 Å", "own_bonds_Å": {"C2–C6": 1.53, "Rh1–C9": 2.29, "C6–C9": 1.5, "Rh1–C10": 2.28, "C9–C10": 1.43, "Rh1–C12": 2.35, "C10–C12": 1.43, "Rh1–C14": 2.26, "C12–C14": 1.41, "Rh1–C16": 2.21, "C9–C16": 1.42, "C14–C16": 1.45, "Rh1–C18": 2.08, "Rh1–C20": 2.12, "C18–C20": 1.42, "C20–C22": 1.49, "C22–C25": 1.51, "C25–C28": 1.53, "Rh1–C30": 2.5, "C28–C30": 1.38, "C30–C32": 1.54, "C18–C35": 1.51, "C32–C35": 1.53}, "bader_charge_e": 0.61, "bader_charges_e": {"Rh1": 0.47, "C2": 0.03, "C6": 0.07, "C9": -0.05, "C10": -0.1, "C12": -0.07, "C14": -0.06, "C16": -0.08, "C18": -0.11, "C20": -0.09, "C22": 0.07, "C25": 0.05, "C28": -0.07, "C30": -0.07, "C32": 0.04, "C35": 0.04}, "work_function_eV": {"the_layer_alone": 6.37, "with_it": 4.49}, "wavenumbers_cm-1": "72i 70i 25 34 43 51 63 74 78 84 105 131 154 173 190 224 234 241 254 292 306 336 340 402 418 445 462 520 540 553 621 644 685 729 744 760 763 794 798 803 822 830 860 870 873 894 896 918 930 955 973 976 1004 1011 1036 1048 1053 1054 1063 1078 1133 1170 1183 1192 1201 1220 1221 1234 1241 1288 1294 1302 1326 1337 1340 1352 1358 1362 1376 1387 1406 1416 1421 1434 1440 1452 1453 1472 1481 1526 2847 2891 2895 2909 2932 2933 2934 2939 2945 2949 2959 2989 3013 3023 3040 3053 3078 3113 3132 3144 3157", "to_the_nearest_spectators_Å": ["H36–O(l) 2.28", "H24–O(l) 2.45", "H15–O(l) 2.51"]}}, "notes": ["Rh(EtCp)(cod)* is bound differently on the clean face (C to 1 Rh (×2)), so the two faces' values are of unlike states.", "On the clean face, the reactants are still whole on both sides of the saddle, so it only changes how they're bound.", "The two faces' tops are bound in unlike ways, so their difference includes a change of path.", "In RPBE the reactant lies above the free molecule at this structure, so barriers and rates from that state mean little there."], "doubts": ["Some of these results are doubtful; see the notes after them."], "notes_on_the_results": {"doubts": ["Rh(EtCp)(cod)* has no bond to the surface, but a Bader charge of +0.60 e in rev-vdW-DF2. The energy of such a transfer of charge depends on the cell's area, and these functionals tend to overstate it."]}, "run_times": ["a search for a fragment's layers with the learned potential PET-MAD (133 atoms): 1,316 s on 16 vCPUs (AMD EPYC).", "anneals by molecular dynamics, and relaxations with a learned potential, and not DFT (112 atoms): 91 s on one shared H100.", "relaxations with a learned potential, and not DFT (112 atoms): 1 s on one shared H100.", "rev-vdW-DF2 relaxation of a slab in our DFT code, 4 runs (112 atoms): 83 to 113 s each on 16 vCPUs (AMD EPYC).", "rev-vdW-DF2 single point on a slab in our DFT code, with a search for lower electronic states, 4 runs (112 to 149 atoms): 72 to 1,372 s each on 16 vCPUs (AMD EPYC).", "a search for a fragment's poses with the learned potential PET-MAD (137 atoms): 1,999 s on 16 vCPUs (Intel Xeon).", "a search for a step's saddles with the learned potential PET-MAD, 2 runs (137 to 149 atoms): 4,225 to 6,809 s each on 16 vCPUs (AMD EPYC, Intel Xeon).", "a search for a fragment's poses among spectators with the learned potential PET-MAD (149 atoms): 490 s on 16 vCPUs (AMD EPYC).", "rev-vdW-DF2 search for a saddle and its ends in our DFT code, with the learned potential PET-MAD choosing the steps (149 atoms): 20,214 s on 16 vCPUs (AMD EPYC).", "r²SCAN+rVV10 single point on a slab in our DFT code, with a search for lower electronic states, 2 runs (112 to 149 atoms): 408 to 454 s each on 16 vCPUs (AMD EPYC).", "optB88-vdW single point on a slab in our DFT code, with a search for lower electronic states, 2 runs (112 to 149 atoms): 104 to 179 s each on 16 vCPUs (AMD EPYC).", "RPBE single point on a slab in our DFT code, with a search for lower electronic states, 2 runs (112 to 149 atoms): 100 to 139 s each on 16 vCPUs (AMD EPYC).", "rev-vdW-DF2 relaxation of a held top in our DFT code, with the learned potential PET-MAD choosing the steps (149 atoms): 255 s on 16 vCPUs (AMD EPYC).", "rev-vdW-DF2 force constants of an adsorbate by finite differences in our DFT code, 7 runs (149 atoms): 1,305 to 2,589 s each on 16 vCPUs (AMD EPYC, Intel Xeon)."]}